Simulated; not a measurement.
{"formula": "ZnGeN2", "space_group": "P2_1/c", "property": "surface energy and band edges", "of": {"face": "(0 1 0)", "termination": "ZnGeN2, with ZnGeN2 at 1.47 Å beneath it as cut"}, "method": {"name": "r²SCAN on a slab, with HSE06 for the band edges that are marked so", "program": "dft", "known_error": "In our tests on ten faces, ionisation energies were on average 0.4 eV off in HSE06 and 0.8 in r²SCAN, and up to 1.1 and 1.7 too low (MgO), and seven faces' affinities 0.3 and 0.4 eV off on average, and up to 0.9 and 1.2; the surface energy is untested."}, "notes": ["The band edges are the crystal's own, and leave out the face's states in the gap.", "The cut breaks 6.7 Ge–N (1.87 Å) and 6.7 Zn–N (2.08 Å) bonds per nm², for the two new faces together.", "The slab is bare and stoichiometric. A learned potential (PET-OMat) chose its cut and starting positions, from which r²SCAN relaxed it, with its middle held. A reconstruction may have been missed.", "The remaining notes are on the crystal's structure and ground state.", "The gap in r²SCAN is typically 20 to 30% too narrow, by our tests."], "structure": {"cell": {"a": 5.477, "b": 6.381, "c": 5.47, "beta": 91.22}, "sites": [["Zn", "4e", 0.1751, 0.1325, 0.4063], ["Ge", "4e", 0.3327, 0.6373, 0.4156], ["N", "4e", 0.2038, 0.6468, 0.101], ["N", "4e", 0.3206, 0.1218, 0.0766]], "relaxed_in": "r²SCAN", "starting_structure": "a calculated one from the Alexandria database", "slab": {"atoms": 48, "thickness_A": 19.1, "surface_cell": {"a": 5.47, "b": 5.48, "gamma": 91.2}}}, "values": {"surface_energy_J_per_m2": 1.48, "ionisation_energy_eV": 6.1, "electron_affinity_eV": 4.04, "ionisation_energy_hse06_eV": 6.62, "electron_affinity_hse06_eV": 3.59, "gap_at_face_eV": 1.93, "filled_surface_states_above_valence_top_eV": 0.13, "tensile_surface_stress_averaged_over_directions_N_per_m": -0.8, "outer_atoms_move_out_from_slab_middle_A": {"N": -0.02, "Ge": -0.26, "Zn": -0.2}}, "ground_state": {"method": "r²SCAN", "program": "dft", "energy_above_hull_meV_per_atom": 81, "magnetic_order": "none"}, "notes_on_the_results": {"notes": ["The remaining notes are on the crystal's structure and ground state.", "The crystal lies 81 meV per atom above another structure of this formula, a measured one (COD 1528213) in space group Pna2_1."]}, "run_times": {"this_property": ["The learned potential PET-OMat, first guess at the structure, which DFT may not use (16 atoms): 9 s on 4 vCPUs (AMD EPYC).", "The learned potential PET-OMat, screening and relaxations of candidate slabs, 3 runs (at most 128 atoms): from 36 s (1 face) to 6.4 min (15 faces) on 16 vCPUs (AMD EPYC), summing to 8.1 min.", "r²SCAN relaxation in a fixed cell, 6 runs (cell with vacuum): from 9 s (32 atoms, 9 k-points, 4 steps) to 67 s (80 atoms, 6 k-points, 6 steps) on 16 vCPUs, summing to 2.5 min.", "r²SCAN single point, 6 runs: from 17 s (16 atoms, 80 k-points) to 57 s (32 atoms, 16 k-points, cell with vacuum) on 4 vCPUs (Intel Xeon), summing to 2.9 min.", "r²SCAN single point, 6 runs (cell with vacuum): from 8 s (32 atoms, 16 k-points) to 40 s (112 atoms, 8 k-points) on 16 vCPUs (AMD EPYC), summing to 2.1 min.", "r²SCAN single point with band energies, 3 runs (cell with vacuum): from 19 s (48 atoms, 16 k-points, bands at 22 k-points) to 92 s (112 atoms, 8 k-points, bands at 22 k-points) on 16 vCPUs (AMD EPYC), summing to 2.3 min.", "r²SCAN single point with band energies, 2 runs (16 atoms, bands at 1 k-point): 10 s (40 k-points) and 11 s (54 k-points) on 4 vCPUs (Intel Xeon).", "HSE06 single point with band energies (16 atoms, 54 k-points, bands at 1 k-point): 28 s on 16 vCPUs (Intel Xeon).", "HSE06 single point, 3 runs (cell with vacuum): from 24 s (32 atoms, 6 k-points) to 1.9 min (80 atoms, 3 k-points) on 16 vCPUs, summing to 3.0 min.", "Together these used 5.2 vCPU-hours.", "These runs were for 3 cuts of its faces together."]}}